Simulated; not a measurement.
{"formula": "C6H8O3", "space_group": "P2_1/c", "property": "spin–orbit splittings at the band edges", "method": {"name": "r²SCAN with spin–orbit coupling", "program": "dft", "known_error": "In our tests on 11 semiconductors with no atom heavier than tellurium, r²SCAN's split-off energies were typically 5% under the measured ones (in Carrier and Wei, arXiv:cond-mat/0403409), while its gaps are usually too narrow, and its spin splittings have had only one test against measurement (Sakano et al., arXiv:1205.3005)."}, "notes": ["The bands, and so the gap, were made self-consistent with spin–orbit coupling, with no atom moved.", "The crystal has an inversion, which with time reversal keeps every level twofold, so no band's spins are split.", "Coordinates of k are in the reciprocal axes of the conventional cell.", "The remaining notes are on the crystal's structure and ground state.", "In a crystal of molecules, the gap in r²SCAN+rVV10 was typically 35 to 45% narrower than by G₀W₀ in our tests."], "structure": {"cell": {"a": 7.799, "b": 7.755, "c": 9.845, "beta": 111.57}, "sites": [["C", "4e", 0.0541, 0.1994, 0.1034], ["C", "4e", 0.1149, 0.7319, 0.3617], ["C", "4e", 0.1997, 0.5705, 0.3214], ["C", "4e", 0.2734, 0.6844, 0.9869], ["C", "4e", 0.3996, 0.6162, 0.362], ["C", "4e", 0.4418, 0.7175, 0.9464], ["H", "4e", 0.0724, 0.6828, 0.7664], ["H", "4e", 0.1374, 0.5341, 0.2065], ["H", "4e", 0.1932, 0.0418, 0.8875], ["H", "4e", 0.2481, 0.5483, 0.9996], ["H", "4e", 0.2897, 0.0895, 0.1769], ["H", "4e", 0.2899, 0.7508, 0.0888], ["H", "4e", 0.425, 0.2221, 0.4633], ["H", "4e", 0.4545, 0.6196, 0.8699], ["O", "4e", 0.0774, 0.2549, 0.9957], ["O", "4e", 0.1796, 0.1045, 0.2045], ["O", "4e", 0.4908, 0.0289, 0.171]], "relaxed_in": "r²SCAN+rVV10", "starting_structure": "a measured one from the Crystallography Open Database"}, "values": {"r²SCAN_gap_without_the_coupling_eV": 3.96, "r²SCAN_gap_with_the_coupling_eV": 3.96, "valence_top_at": "zone-boundary point k = (0.5, 0, 0)", "conduction_bottom_at": "zone-boundary point k = (0.5, 0, 0)", "valence_spin_splitting_meV": 0, "valence_spin_splitting_coefficient_α_eV_Å": 0, "conduction_spin_splitting_meV": 0, "conduction_spin_splitting_coefficient_α_eV_Å": 0}, "ground_state": {"method": "r²SCAN+rVV10", "program": "dft", "energy_above_hull_meV_per_atom": 150, "magnetic_order": "none"}, "notes_on_the_results": {"notes": ["Without the coupling, neither edge is a threefold level that lies clear of the other bands, so no split-off energy is given.", "The remaining notes are on the crystal's structure and ground state.", "Its volume ends 6% smaller than in the measured structure from which it began. The calculation leaves out thermal and zero-point expansion."]}, "run_times": {"this_property": ["r²SCAN single point, 2 runs (68 atoms): 15 s (3×3×3 k-mesh) and 28 s (72 k-points) on 16 vCPUs (Intel Xeon).", "r²SCAN single point with band energies, 2 runs (68 atoms, 3×3×3 k-mesh): 22 s (bands at 5 k-points) and 27 s (bands at 56 k-points) on 16 vCPUs (Intel Xeon).", "r²SCAN+SOC single point with band energies (68 atoms, 3×3×3 k-mesh, with a search for the band edges over many further k-points): 50 s on 16 vCPUs (Intel Xeon).", "Together these used 38 vCPU-minutes."]}}